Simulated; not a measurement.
{"material": "amorphous Ge₅Te₆₄Se₃₁", "nominal_atomic_percent": {"Ge": 5.0, "Se": 31.0, "Te": 64.0}, "how_its_cells_were_made": "A learned potential (a NEP) cooled 6 melts of about 100 atoms (starting temperature 1200 K) at 0.7 K/ps, under 0.3 GPa, and another, PET-MAD, annealed them. VASP, in r²SCAN+rVV10 without spin, then relaxed each glass's atoms and volume at 0 K. The melts were cooled under a load, which was chosen to bring six trial glasses near their measured densities. So fast a quench leaves more disorder than a real glass has, and the composition may really crystallise or unmix.", "cell": "Number 1 of 6. One cell's values scatter about the glass's.", "atoms_in_the_cell": {"Ge": 5, "Se": 31, "Te": 64}, "structure": {"method": "A learned potential's quench, last relaxed in r²SCAN+rVV10 by our DFT code.", "cubic_cell_side_angstrom": 15.06, "positions_angstrom": {"Ge": [[13.89, 8.72, 14.97], [6.94, 10.93, 7.77], [5.4, 10.13, 5.15], [1.37, 12.75, 2.51], [1.27, 11.23, 14.85]], "Se": [[9.77, 8.58, 3.56], [7.08, 10.31, 10.05], [6.71, 14.41, 0.57], [6.28, 11.52, 3.48], [3.1, 11.92, 1.13], [13.07, 10.33, 13.44], [13.13, 6.5, 14.64], [8.79, 0.32, 14.79], [14.56, 11.98, 1.22], [8.45, 12.67, 7.33], [0.47, 10.06, 4.83], [13.18, 9.24, 2.13], [12.79, 11.48, 10.2], [4.95, 13.92, 9.91], [8.38, 14.43, 10.53], [9.01, 4.66, 3.73], [11.12, 14.0, 5.32], [1.19, 8.85, 14.73], [10.96, 5.08, 11.75], [3.74, 8.75, 4.26], [9.97, 12.51, 2.05], [12.29, 14.57, 11.45], [12.88, 5.75, 9.35], [8.95, 7.25, 14.92], [1.32, 12.55, 12.83], [4.75, 11.52, 7.01], [13.9, 4.32, 3.88], [7.22, 9.02, 6.31], [11.39, 2.01, 14.28], [1.81, 11.98, 4.74], [1.07, 0.08, 2.75]], "Te": [[7.73, 6.83, 9.28], [12.14, 2.48, 4.49], [14.44, 5.81, 12.59], [13.16, 12.83, 4.39], [0.25, 3.04, 0.45], [0.72, 9.78, 11.1], [2.47, 10.73, 9.08], [4.0, 1.85, 2.31], [7.97, 2.72, 8.89], [8.35, 4.78, 14.86], [13.91, 3.26, 10.18], [2.57, 2.75, 5.15], [1.76, 14.77, 14.07], [13.61, 0.22, 7.51], [4.47, 6.33, 5.54], [7.59, 6.73, 3.1], [1.15, 12.96, 8.32], [5.03, 3.57, 6.3], [3.72, 7.35, 8.23], [10.27, 3.75, 1.48], [10.61, 1.66, 8.23], [7.8, 0.39, 4.48], [11.87, 12.84, 8.21], [1.83, 5.49, 4.87], [10.15, 15.02, 1.9], [7.75, 4.87, 7.18], [1.6, 4.45, 13.64], [14.19, 0.76, 14.28], [13.12, 8.96, 9.23], [13.07, 6.49, 4.98], [2.72, 7.82, 11.31], [5.1, 5.34, 2.37], [9.62, 10.88, 10.31], [6.5, 2.92, 2.98], [14.31, 0.31, 10.28], [10.62, 10.33, 14.24], [8.96, 12.43, 4.6], [7.45, 1.22, 11.97], [11.6, 7.21, 2.44], [3.68, 14.82, 5.85], [10.72, 8.56, 7.8], [5.67, 9.2, 1.62], [6.37, 0.33, 6.74], [2.99, 0.08, 8.97], [11.19, 2.49, 11.79], [4.98, 2.77, 14.16], [13.66, 0.3, 2.15], [11.6, 9.71, 5.38], [7.25, 10.39, 14.68], [13.84, 11.16, 6.62], [5.89, 12.73, 13.95], [8.34, 5.35, 11.5], [9.62, 8.3, 12.57], [4.79, 7.11, 14.88], [5.1, 4.93, 12.34], [11.44, 3.86, 6.84], [4.73, 9.03, 12.7], [9.48, 12.76, 12.34], [2.57, 4.98, 8.99], [0.07, 2.87, 7.65], [4.71, 3.54, 9.95], [4.53, 14.3, 3.16], [14.69, 6.09, 7.63], [4.71, 0.56, 12.22]]}}, "density": {"method": "The volume that VASP's r²SCAN+rVV10 gave after the learned potential's quench.", "known_error": "It was about 4% under the measured density in 32 chalcogenide glasses and films.", "g_per_cm3": 5.34}, "thermal_conductivity": {"method": "Calculated by the harmonic theory of Allen and Feldman, in r²SCAN+rVV10 without spin, by our plane-wave PAW DFT code. That relaxed the cell's atoms again at its volume, to 0.003 eV/Å, and found its force constants by perturbation theory, at 300 eV and Γ. They were interpolated to 4×4×4 wavevectors. The long-ranged forces of the Born charges are left out in this cell, where the filled and empty levels at that k-point, which may be a defect's, lie within 0.5 eV, and the levels there are smeared by 0.05 eV. A mode's diffusivity sums its couplings to the others by the heat flux, and we gave that sum's delta function a Gaussian's standard deviation of 0.28 meV, which is four spacings of the lower half of the modes. The modes have Bose–Einstein statistics, and the structure is frozen at every temperature. Anharmonicity, the long free paths of sound waves, any electrons' heat and a film's interfaces are left out.", "known_error": "It usually reads low, and it failed its check on changes. For about 35 chalcogenide glasses and films at room temperature, it gave a median of about 0.75 of the measured value, and 0.6 to 1.15 for eight in ten. Most bulk selenides read about 0.7, as did Ge₂Sb₂Te₅, the best-measured film, while one laboratory's films and two Te-rich glasses mostly read high. It followed the changes among bulk Ge–Ga–Se glasses, but among like tellurides it did worse than assuming none. Other temperatures are unchecked, and many such glasses soften or crystallise below 600 K.", "at_300_k_w_per_m_k": 0.138, "along_x_y_and_z_at_300_k_w_per_m_k": [0.128, 0.146, 0.14], "by_temperature_w_per_m_k": {"100 K": 0.131, "150 K": 0.135, "200 K": 0.137, "250 K": 0.138, "300 K": 0.138, "400 K": 0.138, "500 K": 0.139, "600 K": 0.139}}, "run_times": ["r²SCAN+rVV10 relaxation, perturbation theory and Allen–Feldman sums in our DFT code (100 atoms): 3,120 s on 16 vCPUs (AMD EPYC)."]}